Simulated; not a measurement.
{"formula": "Ba3In2O5F2", "space_group": "I4/mmm", "property": "surface energy and band edges", "of": {"face": "(1 0 5)", "termination": "half a plane of BaIn2O2, with Ba at 0.34 Å beneath it as cut"}, "method": {"name": "r²SCAN on a slab, with HSE06 for the band edges that are marked so", "program": "dft", "known_error": "In our tests on ten faces, ionisation energies were on average 0.4 eV off in HSE06 and 0.8 in r²SCAN, and up to 1.1 and 1.7 too low (MgO), and seven faces' affinities 0.3 and 0.4 eV off on average, and up to 0.9 and 1.2; the surface energy is untested."}, "notes": ["The band edges are the crystal's own, and leave out the face's states in the gap.", "The cut leaves half of one plane on each side, and a face that ends in a whole plane can have very different values.", "The cut breaks 12.3 Ba–O (2.67 to 3.16 Å), 9.2 Ba–F (2.72 to 3.03 Å), 3.1 In–F (2.55 Å) and 3.1 In–O (2.12 Å) bonds per nm², for the two new faces together.", "The slab is bare and stoichiometric. A learned potential (PET-OMat) chose its cut and starting positions, from which r²SCAN relaxed it, with its middle held. A reconstruction may have been missed.", "The remaining notes are on the crystal's structure and ground state.", "The gap of an oxide of Zn, Cd, In or tetravalent Sn in r²SCAN is often half the real one."], "structure": {"cell": {"a": 4.2, "c": 22.729}, "sites": [["Ba", "2a", 0, 0, 0], ["Ba", "4e", 0, 0, 0.1765], ["In", "4e", 0, 0, 0.4082], ["O", "2b", 0, 0, 0.5], ["O", "8g", 0, 0.5, 0.1039], ["F", "4e", 0, 0, 0.296]], "relaxed_in": "r²SCAN", "starting_structure": "a calculated one from the Materials Project", "slab": {"atoms": 144, "thickness_A": 18.5, "surface_cell": {"a": 8.4, "b": 15.61, "gamma": 97.7}}}, "values": {"surface_energy_J_per_m2": 0.82, "ionisation_energy_eV": 3.4, "electron_affinity_eV": 0.98, "ionisation_energy_hse06_eV": 3.87, "electron_affinity_hse06_eV": 0.65, "gap_at_face_eV": 1.0, "empty_surface_states_below_conduction_bottom_eV": 1.42, "tensile_surface_stress_averaged_over_directions_N_per_m": 0.9, "outer_atoms_move_out_from_slab_middle_A": {"In": -0.12, "Ba": -0.46, "O": 0.22}}, "ground_state": {"method": "r²SCAN", "program": "dft", "energy_above_hull_meV_per_atom": 10, "magnetic_order": "none"}, "run_times": {"this_property": ["The learned potential PET-OMat, first guess at the structure, which DFT may not use (12 atoms): 7 s on 4 vCPUs (Intel Xeon).", "The learned potential PET-OMat, screening and relaxations of candidate slabs, 3 runs (at most 128 atoms): from 65 s (1 face) to 4.3 min (13 faces) on 16 vCPUs (Intel Xeon), summing to 7.4 min.", "r²SCAN relaxation in a fixed cell (12 atoms, 16 k-points, cell with vacuum, 5 steps): 13 s on 4 vCPUs (AMD EPYC).", "r²SCAN relaxation in a fixed cell, 5 runs (cell with vacuum): from 7 s (24 atoms, 16 k-points, 2 steps) to 4.3 min (144 atoms, 6 k-points, 8 steps) on 16 vCPUs (AMD EPYC), summing to 7.3 min.", "r²SCAN single point, 6 runs: from 8 s (12 atoms, 25 k-points, cell with vacuum) to 77 s (60 atoms, 3 k-points, cell with vacuum) on 4 vCPUs, summing to 2.4 min.", "r²SCAN single point, 6 runs: from 15 s (24 atoms, 88 k-points) to 2.6 min (144 atoms, 8 k-points, cell with vacuum) on 16 vCPUs (AMD EPYC), summing to 5.6 min.", "r²SCAN single point with band energies, 3 runs (cell with vacuum): from 15 s (24 atoms, 25 k-points, bands at 23 k-points) to 4.0 min (144 atoms, 8 k-points, bands at 17 k-points) on 16 vCPUs (AMD EPYC), summing to 5.6 min.", "r²SCAN single point with band energies (12 atoms, 49 k-points, bands at 1 k-point): 11 s on 4 vCPUs (Intel Xeon).", "HSE06 single point with band energies (12 atoms, 49 k-points, bands at 2 k-points): 32 s on 16 vCPUs (AMD EPYC).", "HSE06 single point, 2 runs (cell with vacuum): 25 s (12 atoms, 9 k-points) and 15 min (60 atoms, 3 k-points) on 16 vCPUs (AMD EPYC).", "HSE06 single point (96 atoms, 4 k-points, cell with vacuum): 2.9 h on 32 vCPUs (Intel Xeon).", "Together these used 105 vCPU-hours.", "These runs were for 3 cuts of its faces together."]}}